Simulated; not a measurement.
{"formula": "Ba2CaOs3O12", "space_group": "C2", "property": "band gap", "method": {"name": "HSE06, without phonons or spin–orbit coupling", "program": "dft", "known_error": "We have no test on such magnets, and in our tests on 44 magnetic insulators of 3d metals HSE06 missed the measured gap by 0.7 eV on average."}, "notes": ["Whether the gap is direct is judged in the zone of the magnetic cell, which is twice as large as the crystal's primitive cell and folds its bands.", "In our tests on eight semiconductors of Ru or Ir, HSE06's gaps were 0.3 eV wider than measured on average, and r²SCAN's were the nearer in six.", "HSE06 with spin–orbit coupling isn't set up here for magnets.", "Spin–orbit coupling, which is left out, may change this gap.", "The remaining notes are on the crystal's structure and ground state.", "The ground state's band edges weren't searched for again with spin–orbit coupling, so its gap with that may be too wide. The ground state's two gaps alone don't show whether spin–orbit coupling has inverted the bands.", "r²SCAN can choose the wrong magnetic order, or give one to a crystal that really has none."], "values": {"band_gap_eV": 1.37, "gap_type": "indirect", "least_direct_gap_eV": 1.45, "band_gap_with_spin_orbit_eV": null}, "structure": {"cell": {"a": 11.748, "b": 7.27, "c": 6.663, "beta": 121.37}, "sites": [["Ba", "4c", 0.111, 0, 0.3742], ["Ca", "2a", 0, 0.4821, 0], ["Os", "2b", 0, 0.5044, 0.5], ["Os", "4c", 0.2459, 0.7524, 0.9973], ["O", "4c", 0.0575, 0.6968, 0.7392], ["O", "4c", 0.0682, 0.3083, 0.7599], ["O", "4c", 0.1486, 0.4736, 0.5078], ["O", "4c", 0.171, 0.9922, 0.9667], ["O", "4c", 0.2022, 0.6674, 0.2036], ["O", "4c", 0.2073, 0.2829, 0.2195]], "relaxed_in": "r²SCAN", "starting_structure": "a calculated one from the Alexandria database"}, "ground_state": {"method": "r²SCAN", "program": "dft", "energy_above_hull_meV_per_atom": 25, "band_gap_eV": 0.33, "band_gap_with_spin_orbit_eV": 0.24, "magnetic_order": "antiferromagnetic", "kind_of_order_is_decided_in_this_method": false}, "notes_on_the_results": {"notes": ["The remaining notes are on the crystal's structure and ground state.", "The crystal's relaxation began in space group R-3m with 18 atoms in the primitive cell, and didn't keep that symmetry."]}, "run_times": {"this_property": ["HSE06 single point with band energies (36 atoms, 18 k-points, bands at 8 k-points, spin-polarised): 76 s on 16 vCPUs (AMD EPYC)."]}}